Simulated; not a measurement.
{"formula": "RbLi4Cu3Cl12", "space_group": "Im-3", "property": "magnetic ordering temperature, exchange couplings and magnons", "method": {"name": "r²SCAN linear response, with a classical Monte Carlo", "program": "The DFT code and UppASD 6.0.2"}, "notes": ["These values belong to the calculated collinear order, which may well not be the real one, and another order would have others.", "The spins are turned slightly, with all the electrons free to relax, and the energy is mapped on E = −Σ J e·e over pairs of unit vectors, so a positive J favours parallel spins.", "The model leaves out anisotropy, which can hold a collinear order against a small gain.", "The Curie–Weiss temperature is much rougher than an ordering temperature, and can have the wrong sign where couplings compete.", "A coupling's neighbours are the number of such pairs that an atom of its first site has, on average.", "The remaining notes are on the crystal's structure and ground state.", "Without a U, r²SCAN can turn an insulating oxide or halide with moments into a metal.", "r²SCAN can give a metal moments that are too large, or that the real one lacks, and can choose the wrong order."], "caution": "Some of these results are doubtful; see the notes after them.", "structure": {"cell": {"a": 9.364}, "sites": [["Rb", "2a", 0, 0, 0], ["Li", "8c", 0.25, 0.25, 0.25], ["Cu", "6b", 0, 0.5, 0.5], ["Cl", "24g", 0, 0.1675, 0.3272]], "relaxed_in": "r²SCAN", "starting_structure": "a calculated one from the Alexandria database"}, "values": {"curie_temperature_K": null, "mean_field_temperature_K": null, "curie_weiss_temperature_K": 8.1, "model_keeps_the_order": false, "magnon_bandwidth_meV": null, "mean_spins_with_what_they_induce_μB": {"Cu": 0.67}, "chief_couplings": [{"pair": "Cu–Cu", "distance_Å": 4.68, "neighbours": 4, "J_meV": -0.05}, {"pair": "Cu–Cu", "distance_Å": 6.62, "neighbours": 8, "J_meV": 0.03}, {"pair": "Cu–Cu", "distance_Å": 9.36, "neighbours": 2, "J_meV": 0.98}, {"pair": "Cu–Cu", "distance_Å": 9.36, "neighbours": 4, "J_meV": 0.0}]}, "ground_state": {"method": "r²SCAN", "program": "dft", "energy_above_hull_meV_per_atom": 44, "magnetic_order": "ferromagnetic", "kind_of_order_is_decided_in_this_method": false}, "notes_on_the_results": {"notes": ["An oxide or a halide without a gap is often a false metal, whose couplings can be far from the real crystal's.", "In this calculation it is a metal.", "All of one atom's couplings add up to: Cu +2.09 meV. The model fades them out between 12 and 24 Å, and each sum is of the faded ones, though the chief couplings are given whole.", "Cooled in UppASD, the model ends in another collinear order, 0.15 meV per spin below this order. That gain is 12.8% of the cooled state's energy. In that state the Cu–Cu pairs at 4.68 Å that are parallel in this order have a mean cosine of −1.00, and the Cu–Cu pairs at 10.47 Å that are parallel in this order have a mean cosine of −1.00.", "In a classical Monte Carlo (UppASD) the cooled state orders at 5.5 K, against 9.3 K in mean field. Since that state isn't the collinear order that was calculated, neither of its temperatures is given as a value. Couplings from small turns may not hold so far from the calculated order, so they suggest only that turning some spins would lower it. Moments this small change their size as they turn, which the model leaves out, so the temperatures may be wrong by a factor of two or more.", "The response is on a k-mesh of 216 points, with a smearing of 0.1 eV.", "A metal's distant couplings converge slowly. In our test on 142 metals of up to 16 atoms, by the force theorem, a k-mesh 1.5 times as fine, with the couplings faded out by 36 Å, changed the mean-field temperature by a median 1%. It changed those stiffnesses and magnon speeds that we would give as values by a median 3%, and one in ten by over 14%, and it reversed the order's stability against small turns in 9 of the metals.", "The remaining notes are on the crystal's structure and ground state.", "The magnetic order is undecided, since the lowest states are too close to rank with confidence.", "The ground state's Fermi level lies less than 0.1 eV above a gap of about 0.4 eV, with 2 electrons between them for every 20 atoms, and less than 0.1 eV below a gap of about 0.9 eV, with 1 hole between them for every 20 atoms."]}, "run_times": {"this_property": ["r²SCAN single point (20 atoms, 32 k-points, spin-polarised, light settings): 7 s on 4 vCPUs (AMD EPYC).", "r²SCAN single point with exchange couplings (20 atoms, 6×6×6 k-mesh, spin-polarised): 6.0 min on 8 vCPUs (Intel Xeon).", "UppASD, classical Heisenberg Monte Carlo temperature scan with the model's ground state (3 spins and 654 couplings per cell, supercells of some thousands of spins): 2.7 min on 2 vCPUs (AMD EPYC).", "Together these used 54 vCPU-minutes."]}}